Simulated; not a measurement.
{"formula": "La3Ni6Zn5", "space_group": "Immm", "property": "relaxed structure and formation energy", "method": {"name": "r²SCAN", "program": "dft", "known_error": "On alloys and other crystals with few anions or none in our tests, it missed measured formation enthalpies by 0.05 eV per atom and volumes by 1.5% on average. Its competing phases and elements may have used any of our builds. Put on one zero, their energies agreed within 0.13 meV per atom in nine of ten, but about one magnetic run in fifty ended in another state."}, "notes": ["A learned potential took the relaxation's first steps, and DFT finished it. No distortion of lower symmetry was looked for, except any that an order of spins or orbitals brings, so the crystal may be unstable against one.", "The hull is built from a list of measured and predicted phases of these elements, in the same method. Most of those were relaxed by a learned potential and then loosely by DFT, which in a few left the potential's cell as it was.", "In our tests the cohesive energies of 22 transition metals missed by 0.4 eV per atom on average, and a compound carries its elements' errors in proportion.", "The states at the Fermi level are averaged over about 0.1 eV.", "A label such as La1 counts that element's sites, in the structure's order.", "The formation energy is relative to double hcp La, ferromagnetic fcc Ni and hcp Zn.", "Our list of phases has no other structure of this formula, so none was compared."], "structure": {"cell": {"a": 4.207, "b": 9.108, "c": 12.319}, "sites": [["La", "2a", 0, 0, 0], ["La", "4i", 0, 0, 0.316], ["Ni", "4h", 0, 0.2073, 0.5], ["Ni", "8l", 0, 0.2731, 0.1033], ["Zn", "2d", 0.5, 0, 0.5], ["Zn", "8l", 0, 0.3326, 0.3184]], "relaxed_in": "r²SCAN", "before_relaxation": {"source": "a calculated one from the Alexandria database", "space_group": "Immm", "cell": {"a": 4.251, "b": 9.115, "c": 12.493}, "sites": [["La", "2a", 0, 0, 0], ["La", "4i", 0, 0, 0.3181], ["Ni", "4h", 0, 0.2089, 0.5], ["Ni", "8l", 0, 0.2726, 0.1054], ["Zn", "2d", 0.5, 0, 0.5], ["Zn", "8l", 0, 0.3372, 0.3189]]}}, "values": {"formation_energy_eV_per_atom": -0.338, "energy_above_hull_meV_per_atom": 36, "cohesive_energy_eV_per_atom": 3.7, "band_gap_eV": 0.0, "states_at_fermi_level_per_eV_per_atom": 0.6, "unenhanced_sommerfeld_coefficient_mJ_per_K2_per_mol_of_atoms": 1.41, "density_g_per_cm3": 7.71, "volume_Å3_per_atom": 16.86, "magnetic_order": "none", "dimensions_of_bonding": 3, "is_polar": false, "nearest_neighbours_Å": {"Ni–Zn": 2.43, "Ni–Ni": 2.47, "La–Ni": 2.79}, "neighbours": {"La1": "8 Ni (4 at 2.79 and 4 at 3.40 Å), 8 Zn at 3.43 Å and 2 La at 3.89 Å", "La2": "6 Ni (2 at 2.95 and 4 at 3.11 Å), 8 Zn (2 at 3.03, 4 at 3.08 and 2 at 3.09 Å) and 1 La at 3.89 Å [2 more Ni at 3.61 Å]", "Ni1": "4 Ni at 2.47 Å, 4 Zn (2 at 2.51 and 2 at 2.83 Å) and 4 La (2 at 2.95 and 2 at 3.40 Å)", "Ni2": "4 Zn (1 at 2.43, 2 at 2.51 and 1 at 2.70 Å), 3 Ni (2 at 2.47 and 1 at 2.55 Å) and 3 La (1 at 2.79 and 2 at 3.11 Å)", "Zn1": "8 Ni (4 at 2.43 and 4 at 2.83 Å) and 4 La at 3.09 Å", "Zn2": "4 Ni (3 at 2.51 and 1 at 2.70 Å), 5 La (1 at 3.03, 2 at 3.08 and 2 at 3.43 Å) and 3 Zn (1 at 3.05 and 2 at 3.09 Å)"}, "lowest_mixture_of_other_formulas": [{"formula": "LaNi3Zn2", "space_group": "P6/mmm", "share_of_atoms": 0.429, "formation_energy_eV_per_atom": -0.365, "structure_is_by_analogy": true}, {"formula": "LaNiZn2", "space_group": "Cmcm", "share_of_atoms": 0.286, "formation_energy_eV_per_atom": -0.406, "structure_is_by_analogy": true}, {"formula": "LaNi2Zn", "space_group": "R-3m", "share_of_atoms": 0.286, "formation_energy_eV_per_atom": -0.358, "structure_is_from": "OQMD"}], "energy_above_that_mixture_meV_per_atom": 36}, "notes_on_the_results": {"notes": ["The relaxed crystal is itself among the listed phases, one from Alexandria.", "No lower state came from starting with parallel or opposed spins."]}, "run_times": {"relaxation_and_ground_state": ["The learned potential PET-OMat, first guess at the structure, which DFT may not use (14 atoms): 11 s on 4 vCPUs (AMD EPYC).", "r²SCAN single point, 12 runs: from 9 s (14 atoms, 144 k-points, light settings) to 4.1 min (28 atoms, 72 k-points, spin-polarised, light settings) on 4 vCPUs, summing to 8.9 min.", "r²SCAN relaxation (14 atoms, 160 k-points, 6 steps): 31 s on 4 vCPUs (AMD EPYC 9R45).", "r²SCAN single point with band energies (14 atoms, 288 k-points, bands at 166 k-points): 1.8 min on 4 vCPUs (Intel Xeon Platinum 8488C).", "Together these used 46 vCPU-minutes."]}}